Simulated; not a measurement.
{"title": "A matched pair for the selective deposition of Ru: Ru(tmm)(CO)₃, with SiMe₂(NMe₂)₂ as the inhibitor, on oxidised TiN and on SiOCH", "precursor": "Ru(tmm)(CO)₃ [tricarbonyl(trimethylenemethane)ruthenium]", "inhibitor": "SiMe₂(NMe₂)₂ [bis(dimethylamino)dimethylsilane]", "co-reactant": "H₂ [hydrogen]", "series": ["Selective deposition: Ru(tmm)(CO)₃ [tricarbonyl(trimethylenemethane)ruthenium], after SiMe₂(NMe₂)₂ [bis(dimethylamino)dimethylsilane], on two surfaces. The first is each member in turn, and the second is methylated amorphous SiO₂ (a model of SiOCH), with 2.8 Si–CH₃ and 1.4 OH per nm²"], "method": "Plane-wave PAW DFT, on periodic slabs. Learned potentials quenched any glass and proposed the poses and paths, and r²SCAN+rVV10 refined the lowest, so it gives the structures, bond lengths and charges. The other functionals' energies are single points on those structures, with hybrids only where the slab has a gap. A lower pose or path may exist, and only a few sorts of first reaction were searched. On a layer those were up to three sorts at what is left of the surface, and one attack on the inhibitor.", "known_errors": "Such calculations failed our test of whether they predict a measured selectivity. A kinetic rule, which we fixed beforehand, turned their energies into a call of growth on one surface, on the other, or with no selectivity. It was right for 22 of 50 published cases (44%), where always saying “no selectivity” is right for 25. Of the 25 selective cases it got 6 and had 3 backwards, and it called 9 of the other 25 selective. Where all the functionals agreed it was right for 19 of 38. On 24 further cases it got 11, as does that same guess. This tests the slabs, the energies and that rule together, and says nothing of any one energy's accuracy. The simpler comparisons of rates that are given here weren't tested themselves, and neither they nor the methods' agreement should be read as a forecast of whether or where a film grows. Each surface is one small, ideal patch, which is taken to stay as it is. A rate is that of the most reactive site that was found, however scarce, so a face with few such sites can seem as reactive as one with many. Steps, grain boundaries, dirt, later reactions, the precursor's decomposition in the gas and the growth of nuclei are left out, so a ratio of first steps' rates isn't a film's selectivity. This method's transition states missed our check against measurements: r²SCAN+rVV10 put 18 of 19, mostly of small molecules on silicon and metals, lower against the gas than experiments do, and was off by 0.38 eV on average (76% of their mean size, or 3.7 decades in a rate at 250 °C), and rev-vdW-DF2 by 0.30 eV (59%). A second check judged r²SCAN+rVV10's mean errors by pass marks that we fixed beforehand. Its measurements are mostly of small molecules, and its desorptions mostly of weakly bound ones, near 200 K. The 55 free-energy barriers to desorption from metals were 22% off, mostly too high, which passes, but is no better than guessing one value for all (rev-vdW-DF2 was 30% off, mostly too low, and misses). Without Au and Ag r²SCAN+rVV10's error is 32%, which would miss. The 31 on bare oxides and graphite were 18% off, which passes (rev-vdW-DF2 was 29% off, and misses). The 20 prefactors of desorption were 1.5 decades off, mostly too high, which only just passes, but is no better than guessing one value for all. The 16 free-energy barriers to a first reaction on metals were 26% off, mostly too low, which misses (rev-vdW-DF2 was 26% off, mostly too low, and misses). The 14 free-energy barriers to a layer's decomposition on metals were 51% off, mostly too high, which misses, and is no better than guessing one value for all (rev-vdW-DF2 was 50% off, and misses). The worst was four times too high, in a perfect layer that left its fragments no free site, and 3 more layers gave no value. The 10 chances that a precursor reacts at a collision were 4.2 decades off, too high in 8, which misses, and is no better than guessing one value for all (rev-vdW-DF2 was 4.0 decades off, too high in 8, and misses). About half of those references are our estimates from the dose that saturates a face, whereas the calculation is for its best site. The 12 chances that H₂ or CH₄ reacts at a collision with a metal were 1.6 decades off, too high in 12, which passes (rev-vdW-DF2 was 1.0 decades off, too high in 10, and passes). The 43 full layers' densities were 27% off, which misses. On metals the outcome was right for 42 of 43 molecules that react on heating, and 18 of 27 that leave whole, which misses. Another 5 of its slowest cases hadn't ended. No rate was checked for a precursor of Mo, Ru or Hf, on a native oxide, or for any precursor on a layer. Our oxidised TiN ends in a closed, ordered layer, in which each O is bonded to three Ti, with no terminal OH or open Ti. In r²SCAN+rVV10 at 250 °C, eight inhibitors reacted 3 to 26 decades more slowly on it than on our amorphous TiO₂, so a real, disordered oxide on TiN may be far more reactive. The SiOCH slab may not be in its lowest form. ", "definitions": "Energies are electronic ones, in eV, with no zero-point term. A binding energy, a top and a reaction energy count from the surface and the molecule apart, and are negative where they lie lower. A reaction's top is its highest saddle, or what stands in for one, and its products may lie higher still. Its barrier is that top above the whole molecule's bound state, as it's given. No barrier was searched between that state and the gas or a path's start, so the desorption barrier is taken as the binding's size. A reaction's values are those of the site where its path was followed, and its product may lie lower at another. A table of the fastest reaction's rates takes each method's own fastest at each temperature. But on a layer each reaction's way in from the gas was followed too, and gives the top where it's the harder step. A layer's loss counts from the intact layer, with any co-reactant apart. It's that of one of the better-held molecules, so a weaker one may go sooner, and the last ones later. A method that has no value for it is given r²SCAN+rVV10's in the fates. Those and the uptakes are a freshly dosed layer's, before any co-reactant. A star marks what is bound to the surface, and ·H a molecule or ligand that has taken up a hydrogen.", "rates": {"about": "Rates are by transition-state theory, from each named method's energies on r²SCAN+rVV10's structures, with a value for each temperature. The spread is the range of the methods' logarithms. rev-vdW-DF2 and optB88-vdW are close kin, so their agreement shows little. Gases are ideal, with their translation, rigid rotation, symmetry number and spin. Calculated vibrations are r²SCAN+rVV10's harmonic ones, of the whole molecule and of the surface's light atoms that it engages. A small imaginary one counts as real, and any under 50 cm⁻¹ is raised to that. Estimated vibrations come from a rule of ours, which turns a gas's rigid motions into soft vibrations and is fitted to calculated ones, so their prefactors are only typical ones. On 919 calculated states, most of them outside that fit, it misses the free energy's thermal part by 12% on average (about 13-fold in a rate at 280 °C), and by far more with bulky ligands, so it's shifted to match a like calculated state where there is one. For a bulky precursor that is bonded or reacting on an insulator's layer, that shift instead comes from fits of ours to how tightly its structure is held, made on about 4,000 calculated states. With each face left out in turn, they miss those states' thermal part by 5% on average (about threefold in a rate at 250 °C). They're less sure in the most crowded states, and at a top that is no saddle. Every site is taken to cover 0.2 nm², to match the calculated one, to ignore its neighbours and to trap each molecule that strikes it while it's empty. Desorption follows from that by detailed balance. “At once” marks a constant over kT/h, about 10¹³ s⁻¹, where this theory fails and no spread is given. A reaction's rate is how fast an unreacted site is converted for good, if that were its only reaction. A product can fall back until its by-product leaves, or until a further step uses it up, which is assumed to take a second. Only the time that a site spends unreacted is counted, so a rate can exceed that step's. A reaction with no barrier, whose product lies below the bound molecule, is taken straight from the gas, with no wait as that molecule, so its rate is an upper limit. A layer's group that leaves as a molecule counts as lost only once it's in the gas. The rate includes the wait for a molecule, so it can't exceed the collisions, and methods that all reach that limit may still differ on the barrier. Tunnelling, other conformers and a weakly bound molecule's free gliding are left out, so the spread isn't the whole error. These are single steps on an ideal face, and not rates of growth.", "celsius": [150, 250, 350], "pressures_Pa": {"precursor": 10, "inhibitor": 100, "co-reactant": 100}}, "surfaces": {"oxidised TiN": {"is": "TiN(111), with a full layer of O in the places of the next N, and H on one O in three", "note": "The full, ordered layer is an idealised ending.", "work_function_eV": {"r²SCAN+rVV10": 3.53}}, "SiOCH": {"is": "methylated amorphous SiO₂ (a model of SiOCH), with 2.8 Si–CH₃ and 1.4 OH per nm²", "note": "This is one patch of 1.5 nm² of one glass, whose sites differ from each other and from other patches'. It has strained small rings, and hollows about 5 Å deep. Its methyls are all on top, where a real low-k film also has them inside, and often pores.", "slab's_band_edges_from_the_vacuum_eV": {"r²SCAN+rVV10": {"highest_filled": -7.73, "lowest_empty": -1.43}, "HSE06-D3(BJ)": {"highest_filled": -8.57, "lowest_empty": -1.24}}}}, "precursor_on_the_clean_surfaces": {"SiOCH": {"cell": "1.45 nm², 109 atoms before the gas, 1×1 k-points and 540 eV", "whole_molecule": {"held_by": "1 hydrogen bond between its O and the face's H", "shortest_distances_Å": {"its O to the face's H": 2.1}, "bader_charge_of_the_bound_molecule_e": 0.0, "binding_energy_eV": {"r²SCAN+rVV10": -0.62, "rev-vdW-DF2": -0.55, "optB88-vdW": -0.78, "HSE06-D3(BJ)": -0.7, "ωB97M-V": -0.64, "spread": "0.23 eV (37%)"}, "vibrations": "calculated", "desorption": {"log10_prefactor_per_second_at_250_C": 17.4, "log10_rate_constant_per_second": {"r²SCAN+rVV10": [11.4, 12.6, "at once"], "rev-vdW-DF2": [12.3, "at once", "at once"], "optB88-vdW": [9.5, 11.0, 12.0], "HSE06-D3(BJ)": [10.5, 11.8, 12.7], "ωB97M-V": [11.2, 12.4, "at once"], "spread": [2.8, null, null]}}}, "fastest_reaction_by_r²SCAN+rVV10_at_250_C": {"equation": "O–H* + Ru(tmm)(CO)₃ → O–Ru(CO)₃(tmm·H)*", "doubts": ["Some of these results are doubtful; see the notes after them."], "sort": "addition of the face's O–H to its tmm ligand and its Ru", "lengths_at_its_top_Å": {"O–H, parting": 0.99, "H–C, forming": 1.87, "Ru–O, forming": 2.7}, "bader_charge_of_the_gas's_atoms_at_its_end_e": 0.73, "barrier_eV": {"r²SCAN+rVV10": 1.07, "rev-vdW-DF2": 1.01, "optB88-vdW": 1.0, "HSE06-D3(BJ)": 1.14, "ωB97M-V": 1.27, "spread": "0.27 eV (25%)"}, "top_eV": {"r²SCAN+rVV10": 0.46, "rev-vdW-DF2": 0.47, "optB88-vdW": 0.22, "HSE06-D3(BJ)": 0.44, "ωB97M-V": 0.63, "spread": "0.41 eV (89%)"}, "vibrations": "calculated", "log10_prefactor_per_second_at_250_C": 13.0, "notes_on_the_results": {"doubts": ["By r²SCAN+rVV10 at 250 °C its product mostly falls back, so its rate rests on the assumed further step, and would be higher if that is quicker.", "Its saddle is very loose, or another motion's.", "Its reaction energy is that of a lower form of the product, to which no way was calculated."]}}, "other_reactions": [{"equation": "Ru(tmm)(CO)₃ → Ru(tmm)(CO)₂* + CO", "r²SCAN+rVV10": {"reaction_energy_with_the_by_product_in_the_gas_eV": 1.17}}]}}, "inhibitor_on_the_clean_surfaces": {"oxidised TiN": {"cell": "0.93 nm², 112 atoms before the gas, 3×3 k-points and 540 eV", "whole_molecule": {"held_by": "1 hydrogen bond between its N and the face's H", "shortest_distances_Å": {"its N to the face's H": 1.51}, "its_most_stretched_bond": "Si–N, by 4%", "binding_energy_eV": {"r²SCAN+rVV10": -1.2, "rev-vdW-DF2": -1.08, "optB88-vdW": -1.32, "spread": "0.24 eV (20%)"}, "vibrations": "calculated", "desorption": {"log10_prefactor_per_second_at_250_C": 18.8, "log10_rate_constant_per_second": {"r²SCAN+rVV10": [5.3, 7.9, 9.6], "rev-vdW-DF2": [6.7, 9.0, 10.6], "optB88-vdW": [3.8, 6.7, 8.6], "spread": [2.9, 2.3, 2.0]}}}, "fastest_reaction_by_r²SCAN+rVV10_at_250_C": {"equation": "SiMe₂(NMe₂)₂ → SiC₆H₁₈N₂(H)*, with what it took from the face in brackets", "doubts": ["Some of these results are doubtful; see the notes after them."], "sort": "a reaction in which the face's O–H bond parts", "bader_charge_of_the_gas's_atoms_at_its_end_e": 0.29, "reaction_energy_eV": {"r²SCAN+rVV10": -1.24, "rev-vdW-DF2": -1.16, "optB88-vdW": -1.39, "spread": "0.23 eV (19%)"}, "vibrations": "calculated", "notes_on_the_results": {"doubts": ["No barrier was found on the path to its product. By r²SCAN+rVV10 at 250 °C its product mostly falls back, so its rate rests on the assumed further step, and would be higher if that is quicker."]}}, "log10_rate_of_the_fastest_reaction_per_site_per_second": {"r²SCAN+rVV10": [0.1, -2.6, -3.8], "rev-vdW-DF2": [-0.9, -3.3, -4.5], "optB88-vdW": [1.8, -1.2, -2.9], "spread": [2.7, 2.1, 1.6]}, "other_reactions": [{"equation": "O–H* + SiMe₂(NMe₂)₂ → O–SiMe₂(NMe₂)* + HNMe₂", "doubts": ["Some of these results are doubtful; see the notes after them."], "r²SCAN+rVV10": {"reaction_energy_with_the_by_product_in_the_gas_eV": -1.04}, "notes_on_the_results": {"doubts": ["Its top is a constrained structure, and no saddle."]}}]}, "SiOCH": {"cell": "1.45 nm², 109 atoms before the gas, 1×1 k-points and 540 eV", "whole_molecule": {"held_by": "1 hydrogen bond between its N and the face's H", "shortest_distances_Å": {"its N to the face's H": 1.6}, "bader_charge_of_the_bound_molecule_e": 0.1, "binding_energy_eV": {"r²SCAN+rVV10": -0.92, "rev-vdW-DF2": -0.86, "optB88-vdW": -1.1, "HSE06-D3(BJ)": -0.95, "ωB97M-V": -0.9, "spread": "0.24 eV (26%)"}, "vibrations": "calculated", "desorption": {"log10_prefactor_per_second_at_250_C": 18.3, "log10_rate_constant_per_second": {"r²SCAN+rVV10": [8.5, 10.4, 11.6], "rev-vdW-DF2": [9.1, 10.8, 12.0], "optB88-vdW": [6.3, 8.6, 10.1], "HSE06-D3(BJ)": [8.0, 10.0, 11.3], "ωB97M-V": [8.6, 10.5, 11.7], "spread": [2.8, 1.9]}}}, "fastest_reaction_by_r²SCAN+rVV10_at_250_C": {"equation": "O–H* + SiMe₂(NMe₂)₂ → O–SiMe₂(NMe₂)* + HNMe₂", "sort": "exchange of its NMe₂ with the face's O–H", "lengths_at_its_top_Å": {"O–H, parting": 1.72, "H–N, forming": 1.04, "Si–O, forming": 2.26}, "barrier_eV": {"r²SCAN+rVV10": 0.56, "rev-vdW-DF2": 0.56, "optB88-vdW": 0.52, "HSE06-D3(BJ)": 0.6, "ωB97M-V": 0.48, "spread": "0.12 eV (21%)"}, "reaction_energy_with_the_by_product_in_the_gas_eV": {"r²SCAN+rVV10": -1.1, "rev-vdW-DF2": -1.01, "optB88-vdW": -1.2, "HSE06-D3(BJ)": -1.18, "ωB97M-V": -1.14, "spread": "0.19 eV (17%)"}, "desorption_barrier_of_the_by_product_eV": {"r²SCAN+rVV10": 0.42, "rev-vdW-DF2": 0.39, "optB88-vdW": 0.57, "HSE06-D3(BJ)": 0.47, "ωB97M-V": 0.46, "spread": "0.18 eV (43%)"}, "vibrations": "calculated", "log10_prefactor_per_second_at_250_C": 11.1}, "log10_rate_of_the_fastest_reaction_per_site_per_second": {"r²SCAN+rVV10": [0.3, -0.2, -0.5], "rev-vdW-DF2": [-0.3, -0.6, -0.9], "optB88-vdW": [2.9, 2.0, 1.3], "HSE06-D3(BJ)": [0.3, -0.2, -0.5], "ωB97M-V": [1.1, 0.5, 0.1], "spread": [3.2, 2.6]}}}, "inhibitor_layers": {"oxidised TiN": {"form": "a layer of SiC₄H₁₂N from SiMe₂(NMe₂)₂, held by Si–O bonds, in place of some of the face's H (SiMe₂(NMe₂)₂ + H* → SiC₄H₁₂N* + C₂H₇N)", "doubts": ["Some of these results are doubtful; see the notes after them."], "molecules_in_the_cell": 3, "molecules_per_nm2": 1.8, "height_Å": 3.9, "bonds_to_the_face": {"Si–O": {"for_each_molecule": 1.0, "mean_Å": 1.66}}, "hydrogen_bonds": {"its N–H to the face's O": {"for_each_molecule": 0.7, "mean_Å": 1.42}}, "share_of_the_face_hidden_from_above": 0.78, "widest_opening_from_above_Å": 3.2, "widest_opening_with_one_missing_Å": 6.5, "face's_protons_left_in_the_cell": {"O–H": 2}, "energy_of_adding_the_first_eV": {"r²SCAN+rVV10": -1.94, "rev-vdW-DF2": -1.75, "optB88-vdW": -2.06, "spread": "0.31 eV (16%)"}, "notes_on_the_results": {"doubts": ["By r²SCAN+rVV10 this form wouldn't be taken up in 100 s at 100 Pa and then stay for a second, between 100 and 300 °C, so the layer may not form.", "A proton moved as the first molecule relaxed, so that its energy is that of SiC₄H₁₃N, and not quite its equation's.", "Its first molecule's energy is -1.94 eV in r²SCAN+rVV10, where the separate calculation of its reactions on the clean face gave -1.04, at another site or in another pose or cell."]}}, "SiOCH": {"form": "a layer of SiC₄H₁₂N from SiMe₂(NMe₂)₂, held by Si–O bonds, in place of some of the face's H (SiMe₂(NMe₂)₂ + H* → SiC₄H₁₂N* + C₂H₇N)", "doubts": ["Some of these results are doubtful; see the notes after them."], "molecules_in_the_cell": 1, "molecules_per_nm2": 0.7, "height_Å": 3.2, "bonds_to_the_face": {"Si–O": {"for_each_molecule": 1.0, "mean_Å": 1.64}}, "share_of_the_face_hidden_from_above": 0.26, "widest_opening_from_above_Å": 9.1, "face's_protons_left_in_the_cell": {"O–H": 1}, "energy_of_adding_the_first_eV": {"r²SCAN+rVV10": -1.12, "rev-vdW-DF2": -1.04, "optB88-vdW": -1.25, "HSE06-D3(BJ)": -1.21, "ωB97M-V": -1.17, "spread": "0.21 eV (19%)"}, "loss_by_H₂": {"equation": "C₄H₁₂NSi* + H₂ → C₄H₁₃NSi + H*", "top_eV": {"r²SCAN+rVV10": 2.5, "rev-vdW-DF2": 2.39, "optB88-vdW": 2.48, "HSE06-D3(BJ)": 2.52, "ωB97M-V": 2.64, "spread": "0.25 eV (10%)"}, "reaction_energy_with_the_by_product_in_the_gas_eV": {"r²SCAN+rVV10": 1.63, "rev-vdW-DF2": 1.53, "optB88-vdW": 1.8, "HSE06-D3(BJ)": 1.63, "ωB97M-V": 1.66, "spread": "0.27 eV (17%)"}, "vibrations": "calculated", "log10_rate_per_molecule_per_second": {"r²SCAN+rVV10": [-27.3, -21.5, -17.5], "rev-vdW-DF2": [-25.9, -20.4, -16.6], "optB88-vdW": [-27.0, -21.2, -17.3], "HSE06-D3(BJ)": [-27.5, -21.6, -17.6], "ωB97M-V": [-28.9, -22.8, -18.6], "spread": [3.0, 2.0]}}, "notes_on_the_results": {"doubts": ["The layer that we call full hides 26% of the face, not counting the face's own groups, and has an opening 9.1 Å wide. One more molecule can be added, and only our criterion on its energy stops the layer there."]}}}, "precursor_on_a_full_layer": {"oxidised TiN": "It wasn't calculated, since this layer isn't shown to stay at any of these temperatures, by any of the methods.", "SiOCH": {"cell": "1.45 nm², with 126 atoms in the slab and its layer, 1×1 k-points and a cutoff of 540 eV", "whole_molecule": {"held_by": "no bond or hydrogen bond, going by distances", "shortest_distances_Å": {"its H to the face's Si": 2.91}, "height_of_its_Ru_above_the_undisturbed_layer's_highest_heavy_atom_Å": -0.1, "bader_charge_of_the_bound_molecule_e": -0.01, "binding_energy_eV": {"r²SCAN+rVV10": -0.59, "rev-vdW-DF2": -0.53, "optB88-vdW": -0.8, "HSE06-D3(BJ)": -0.67, "ωB97M-V": -0.62, "spread": "0.27 eV (46%)"}, "vibrations": "estimated", "desorption": {"log10_prefactor_per_second_at_250_C": 17.6, "log10_rate_constant_per_second": {"r²SCAN+rVV10": [11.8, 13.0, "at once"], "rev-vdW-DF2": [12.5, "at once", "at once"], "optB88-vdW": [9.3, 10.9, 12.0], "HSE06-D3(BJ)": [10.9, 12.2, 13.0], "ωB97M-V": [11.4, 12.6, "at once"], "spread": [3.2, null, null]}}}, "fastest_reaction_by_r²SCAN+rVV10_at_250_C": {"equation": "O–H* + Ru(tmm)(CO)₃ → O–Ru(CO)₃(tmm·H)*", "doubts": ["Some of these results are doubtful; see the notes after them."], "sort": "addition of the face's O–H to its tmm ligand and its Ru", "lengths_at_its_top_Å": {"O–H, parting": 1.13, "H–C, forming": 1.52, "Ru–O, forming": 2.19}, "barrier_eV": {"r²SCAN+rVV10": 1.3, "rev-vdW-DF2": 1.31, "optB88-vdW": 1.26, "HSE06-D3(BJ)": 1.44, "ωB97M-V": 1.46, "spread": "0.20 eV (15%)"}, "top_eV": {"r²SCAN+rVV10": 0.71, "rev-vdW-DF2": 0.77, "optB88-vdW": 0.46, "HSE06-D3(BJ)": 0.77, "ωB97M-V": 0.84, "spread": "0.38 eV (54%)"}, "reaction_energy_eV": {"rev-vdW-DF2": 0.0, "optB88-vdW": -0.39, "HSE06-D3(BJ)": -0.1, "ωB97M-V": -0.26}, "vibrations": "estimated", "log10_prefactor_per_second_at_250_C": 12.4, "notes_on_the_results": {"doubts": ["By r²SCAN+rVV10 at 250 °C its product mostly falls back, so its rate rests on the assumed further step, and would be higher if that is quicker.", "Its saddle wasn't followed down to the reactants and the products.", "Its product is a lower form that another search met, perhaps at another place, and no path to that form was searched."]}}, "log10_rate_of_the_fastest_reaction_per_site_per_second": {"rev-vdW-DF2": [-14.9, -14.7, -12.6], "optB88-vdW": [-10.2, -10.9, -10.5], "HSE06-D3(BJ)": [-13.8, -13.8, -12.5], "ωB97M-V": [-11.9, -12.2, -11.0]}, "other_reactions": [{"equation": "[C₄H₁₂NSi]* + Ru(tmm)(CO)₃ → [C₄H₁₂NSi]Ru(tmm)(CO)₂* + CO, where the inhibitor's group is in square brackets", "doubts": ["Some of these results are doubtful; see the notes after them."], "r²SCAN+rVV10": {"top_eV": 1.36, "reaction_energy_with_the_by_product_in_the_gas_eV": 0.77}, "notes_on_the_results": {"doubts": ["Its saddle wasn't followed down to the reactants and the products."]}}]}}, "precursor_on_a_layer_with_one_molecule_missing": {"oxidised TiN": "It wasn't calculated, since this layer isn't shown to stay at any of these temperatures, by any of the methods.", "SiOCH": "The cell holds one molecule, so this is the clean surface."}}